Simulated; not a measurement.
{"formula": "C22H18N2O4", "space_group": "P-1", "property": "effective masses", "method": {"name": "r²SCAN+rVV10 without spin–orbit coupling or phonons, as the bare bands' conductivity masses, averaged over each edge's carriers at 300 K", "program": "The DFT code and BoltzTraP2 26.3.1"}, "notes": ["A carrier's mass is the harmonic mean over directions.", "The distance to the next band is the least at one k-point, among the states within 0.1 eV of the edge.", "Values are capped at 50 mₑ. A heavier mass is only rough, and the interpolation's noise can make it far too light.", "Coordinates of k are in the reciprocal axes of the conventional cell.", "The remaining notes are on the crystal's structure and ground state.", "In a crystal of molecules, the gap in r²SCAN+rVV10 was typically 35 to 45% narrower than by G₀W₀ in our tests."], "values": {"electron_mass_mₑ": 8.7, "electron_masses_by_direction_mₑ": {"along a": 3.0, "normal to the ab plane": "over 50", "at 2° from b": "over 50"}, "electron_density_of_states_mass_mₑ": 7.9, "effective_density_of_conduction_states_at_300_K_per_cm3": 5.6e+20, "conduction_bottom_at": "zone-boundary point k = (0.5, 0.5, 0)", "distance_to_the_next_conduction_band_eV": 0.25, "hole_mass_mₑ": 3.2, "hole_masses_by_direction_mₑ": {"along a": 1.1, "at 4° from the normal to the ab plane": "over 50", "at 4° from b": "over 50"}, "hole_density_of_states_mass_mₑ": 5.9, "effective_density_of_valence_states_at_300_K_per_cm3": 3.6e+20, "valence_top_at": "zone-boundary point k = (0, 0, 0.5)", "distance_to_the_next_valence_band_eV": 0.05}, "structure": {"cell": {"a": 3.728, "b": 10.588, "c": 11.792, "alpha": 67, "beta": 91.43, "gamma": 88.18}, "sites": [["C", "2i", 0.0104, 0.0358, 0.4395], ["C", "2i", 0.1725, 0.9789, 0.3553], ["C", "2i", 0.2223, 0.1702, 0.9544], ["C", "2i", 0.247, 0.3005, 0.9511], ["C", "2i", 0.3054, 0.403, 0.3605], ["C", "2i", 0.3355, 0.5351, 0.3525], ["C", "2i", 0.3408, 0.1427, 0.8539], ["C", "2i", 0.3913, 0.4034, 0.848], ["C", "2i", 0.4254, 0.5402, 0.8365], ["C", "2i", 0.4253, 0.365, 0.2652], ["C", "2i", 0.4891, 0.6341, 0.2489], ["H", "2i", 0.0844, 0.8576, 0.6026], ["H", "2i", 0.1188, 0.0896, 0.0338], ["H", "2i", 0.1598, 0.3243, 0.0279], ["H", "2i", 0.1872, 0.3271, 0.4403], ["H", "2i", 0.2433, 0.5663, 0.4246], ["H", "2i", 0.3279, 0.041, 0.8524], ["H", "2i", 0.3288, 0.5694, 0.9093], ["H", "2i", 0.3571, 0.813, 0.3383], ["H", "2i", 0.3959, 0.261, 0.2711], ["O", "2i", 0.2419, 0.0546, 0.2498], ["O", "2i", 0.238, 0.8453, 0.4034], ["N", "2i", 0.4808, 0.2359, 0.7567]], "relaxed_in": "r²SCAN+rVV10", "starting_structure": "a measured one from the Crystallography Open Database"}, "ground_state": {"method": "r²SCAN+rVV10", "program": "dft", "energy_above_hull_meV_per_atom": 192, "magnetic_order": "none"}, "notes_on_the_results": {"notes": ["Electrons, whose edge lies at the zone-boundary point k = (0.5, 0.5, 0): 2.99 mₑ along a, 160 normal to the ab plane and 500 at 2° from b, with a harmonic mean of 8.74. Their density-of-states mass, with all bands and valleys, is 7.92 mₑ. At the edge's own wavevector, the next band lies 0.33 eV higher. Among the states within 0.1 eV of the edge, that vertical distance falls to about 0.25 eV.", "Holes, whose edge lies at the zone-boundary point k = (0, 0, 0.5): 1.09 mₑ along a, 110 at 4° from the normal to the ab plane and 390 at 4° from b, with a harmonic mean of 3.22. Their density-of-states mass, with all bands and valleys, is 5.88 mₑ. At the edge's own wavevector, the next band lies 0.09 eV lower. Among the states within 0.1 eV of the edge, that vertical distance falls to about 0.05 eV.", "The remaining notes are on the crystal's structure and ground state.", "Its volume ends 5% smaller than in the measured structure from which it began. The calculation leaves out thermal and zero-point expansion."], "on_the_method": {"known_error": "We have no test on crystals of molecules or on bands as narrow as its electrons' and holes', whose masses depend strongly on the functional, and whose real carriers often hop as small polarons."}}, "run_times": {"this_property": ["r²SCAN+rVV10 single point with band energies, 6 runs (46 atoms, 24 k-points): from 7 s (bands at 2 k-points) to 72 s (bands at 320 k-points) on 16 vCPUs (Intel Xeon), summing to 3.8 min.", "BoltzTraP2, band interpolation and Boltzmann transport (46 atoms, 5 bands, 476 irreducible k-points): 5 s on 4 vCPUs (Intel Xeon).", "Together these used 61 vCPU-minutes."]}}